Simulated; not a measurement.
{"formula": "LaMg2InSn", "space_group": "I4mm", "property": "plasma frequency and Fermi velocity", "method": {"name": "r²SCAN", "program": "The DFT code and BoltzTraP2 26.3.1", "known_error": "In our tests on 28 metals, its plasma frequencies missed the measured ones by 13% in the median and were mostly too high, most of all in the magnets Fe and FeSn, at 1.7 and 2.6 times the measured."}, "notes": ["BoltzTraP2 interpolated the bands from 957 irreducible k-points. The sums over the Fermi surface are at 300 K, without spin–orbit coupling. The plasma frequency is Drude's, unscreened. All electrons are taken to have one mean free path λ, which isn't calculated. Correlations that make electrons heavier are left out."], "structure": {"cell": {"a": 4.603, "c": 12.565}, "sites": [["La", "2a", 0, 0, 0], ["Mg", "4b", 0, 0.5, 0.2476], ["In", "2a", 0, 0, 0.3828], ["Sn", "2a", 0, 0, 0.6052]], "relaxed_in": "r²SCAN", "starting_structure": "a calculated one from the Open Quantum Materials Database"}, "values": {"plasma_frequency_eV": 3.48, "rms_fermi_velocity_1e5_m_per_s": 4.14, "resistivity_times_mean_free_path_1e-16_ohm_m2": 18.9, "lowest_plasma_frequency_eV": 3.06, "highest_plasma_frequency_eV": 4.21, "resistivity_times_mean_free_path_along_best_axis_1e-16_ohm_m2": 12.3, "resistivity_times_mean_free_path_along_worst_axis_1e-16_ohm_m2": 25.8}, "ground_state": {"method": "r²SCAN", "program": "dft", "energy_above_hull_meV_per_atom": 26, "magnetic_order": "none"}, "notes_on_the_results": {"notes": ["The plasma frequency is 3.06 eV in the ab plane and 4.21 along c, with a root mean square of 3.48. On their own k-mesh, these sums have 0.72 states per eV and atom at the Fermi level.", "The resistivity times λ is 25.8 × 10⁻¹⁶ Ω m² in the ab plane and 12.3 along c, with a harmonic mean of 18.9."]}, "run_times": {"this_property": ["r²SCAN single point with band energies, 2 runs (5 atoms, 400 k-points): 18 s (bands at 65 k-points) and 23 s (bands at 153 k-points) on 4 vCPUs (AMD EPYC).", "r²SCAN single point with band energies, 5 runs (5 atoms, 400 k-points): from 9 s (bands at 320 k-points) to 15 s (bands at 957 k-points) on 16 vCPUs (AMD EPYC), summing to 56 s.", "BoltzTraP2, band interpolation and Boltzmann transport, 4 runs (5 atoms, 5 bands): from 6 s (153 irreducible k-points) to 10 s (957 irreducible k-points) on 4 vCPUs (AMD EPYC), summing to 29 s.", "Together these used 20 vCPU-minutes."]}}